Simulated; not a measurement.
{"formula": "RbTl2U3Se8", "space_group": "Cm", "property": "Bader charges", "method": {"name": "r²SCAN+rVV10, with Bader's analysis of the density", "program": "our DFT code", "known_error": "In our tests on over 100 crystals, our DFT code's and VASP's mean charges of an element differed by 0.01 e in the median, and by about 0.3 e at most, in perchlorates, where our DFT code's match a calculation with all the electrons."}, "notes": ["Sites are numbered by element in the order of the structure's list, and are given only where an element's atoms differ by 0.05 e or more.", "A Bader charge is not an oxidation state: in a salt it's usually smaller, and in an alloy it also counts how the atoms share the space.", "Our own script averages the atoms' charges, and gives any maximum of the density on a bond between two like atoms of a non-metal or metalloid to those atoms.", "Electrons between the atoms, as in an electride, count as an atom's unless the density has a maximum there.", "The values leave out spin–orbit coupling.", "The remaining notes are on the crystal's structure and ground state.", "A partly filled 5f shell has several states in r²SCAN, and a calculation can end in one that is up to 0.1 eV per atom above the lowest, with another gap and another ranking of the magnetic orders. An order of the 5f electrons can distort a crystal far more here than it really does: in our tests it strained a cubic one by 3.5%.", "The ground state's moments on uranium are the spins alone, without the orbital moments that spin–orbit coupling brings. The real moments on uranium, and their order, may be quite different, or they may vanish.", "r²SCAN puts the filled 5f levels of uranium too high and the empty ones too low, which can close a gap, and then makes its magnetic order unreliable.", "r²SCAN+rVV10 can give a metal moments that are too large, or that the real one lacks, and can choose the wrong order."], "caution": "The crystal's structure or ground state is in some doubt; see the notes after the results.", "structure": {"cell": {"a": 14.222, "b": 8.506, "c": 10.212, "beta": 129.57}, "sites": [["Rb", "2a", 0, 0, 0], ["Tl", "2a", 0.2895, 0, 0.9893], ["Tl", "2a", 0.6145, 0, 0.1405], ["U", "2a", 0.2847, 0, 0.5458], ["U", "4b", 0.0312, 0.2519, 0.5373], ["Se", "2a", 0.0144, 0, 0.6948], ["Se", "2a", 0.027, 0, 0.3463], ["Se", "2a", 0.5402, 0, 0.7376], ["Se", "2a", 0.5519, 0, 0.3815], ["Se", "4b", 0.2782, 0.2174, 0.335], ["Se", "4b", 0.2856, 0.2231, 0.7454]], "relaxed_in": "r²SCAN+rVV10", "starting_structure": "a calculated one from the Alexandria database"}, "values": {"mean_charges_e": {"Rb": 0.82, "Tl": 0.54, "U": 1.99, "Se": -0.99}, "charges_of_unlike_sites_e": {"Tl1": 0.51, "Tl2": 0.58, "Se1": -0.96, "Se2": -1.06, "Se3": -1.03, "Se4": -0.94, "Se5": -0.98, "Se6": -0.97}, "mean_basin_volumes_Å3": {"Rb": 29.6, "Tl": 36.1, "U": 20.7, "Se": 37.6}}, "ground_state": {"method": "r²SCAN+rVV10", "program": "our DFT code", "energy_above_hull_meV_per_atom": 71, "magnetic_order": "ferromagnetic", "kind_of_order_is_decided_in_this_method": false}, "notes_on_the_results": {"notes": ["The basins leave out 2% of the cell, where the density is under 0.001 electrons per bohr³.", "The remaining notes are on the crystal's structure and ground state.", "The crystal's relaxation began in space group R3m with 14 atoms in the primitive cell, and didn't keep that symmetry.", "The magnetic order is undecided, since an order that lay near or below parallel spins in rougher runs has no final run on this structure.", "The ground state's bands, in r²SCAN+rVV10, touch or overlap only slightly, and that functional can close a real gap.", "Spin–orbit coupling takes the ground state's density of states at the Fermi level from 0.11 to 0.15 per eV per atom."]}, "run_times": {"this_property": ["Our DFT code, r²SCAN+rVV10 single point with Bader charges (28 atoms, 108 k-points, spin-polarised): 27 min on 16 vCPUs (Intel Xeon)."]}}